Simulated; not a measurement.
{"formula": "Ge(SH)2S", "space_group": "Imm2", "property": "relaxed structure and formation energy", "method": {"name": "r²SCAN+rVV10", "program": "dft", "known_error": "On molecular and organic crystals with hydrogen in our tests, none with a Hubbard U, it put 14 formation energies 0.1 eV per atom below their measured enthalpies, and made volumes 5% too small, on average. Its competing phases and elements may have used any of our builds. Put on one zero, their energies agreed within 0.13 meV per atom in nine of ten, but about one magnetic run in fifty ended in another state."}, "notes": ["A learned potential took the relaxation's first steps, and DFT finished it. No distortion of lower symmetry was looked for, except any that an order of spins or orbitals brings, so the crystal may be unstable against one.", "The hull is built from a list of measured and predicted phases of these elements, in the same method. Most of those were relaxed by a learned potential and then loosely by DFT, which in a few left the potential's cell as it was.", "The formation energy leaves out zero-point energy, which matters with so much hydrogen.", "A label such as S1 counts that element's sites, in the structure's order.", "Our list of phases has no other structure of this formula, so none was compared.", "The gap in r²SCAN+rVV10 is typically 20 to 30% too narrow, by our tests."], "values": {"formation_energy_eV_per_atom": -0.264, "energy_above_hull_meV_per_atom": 24, "cohesive_energy_eV_per_atom": 3.26, "band_gap_eV": 1.52, "gap_is_direct": false, "least_direct_gap_eV": 1.62, "density_g_per_cm3": 2.58, "volume_Å3_per_atom": 18.29, "magnetic_order": "none", "dimensions_of_bonding": 1, "is_polar": true, "nearest_neighbours_Å": {"H–S": 1.35, "Ge–S": 2.2}, "neighbours": {"Ge": "4 S (2 at 2.20 and 2 at 2.27 Å) [GeS₄ tetrahedron, angles 103 to 113°]", "H": "1 S at 1.35 Å, facing 2 S at 2.77 Å (S–H···S 139°)", "S1": "2 Ge at 2.27 Å (103° apart)", "S2": "1 H at 1.35 Å and 1 Ge at 2.20 Å"}, "shortest_distances_of_other_pairs_Å": {"Ge–Ge": 3.55}, "lowest_mixture_of_other_formulas": [{"formula": "GeS2", "space_group": "I-42d", "share_of_atoms": 0.5, "formation_energy_eV_per_atom": -0.399, "structure_is_from": "the Materials Project"}, {"formula": "H2S", "space_group": "Pbcm", "share_of_atoms": 0.5, "formation_energy_eV_per_atom": -0.175, "structure_is_from": "the Materials Project"}], "energy_above_that_mixture_meV_per_atom": 24}, "structure": {"cell": {"a": 3.546, "b": 10.941, "c": 5.658}, "sites": [["Ge", "2a", 0, 0, 0], ["H", "4d", 0, 0.2399, 0.0592], ["S", "2b", 0, 0.5, 0.2498], ["S", "4d", 0, 0.1588, 0.2393]], "relaxed_in": "r²SCAN+rVV10", "before_relaxation": {"source": "a calculated one from the Alexandria database", "space_group": "Imm2", "cell": {"a": 3.586, "b": 11.289, "c": 6.132}, "sites": [["Ge", "2a", 0, 0, 0], ["H", "4d", 0, 0.2339, 0.0556], ["S", "2b", 0, 0.5, 0.2673], ["S", "4d", 0, 0.1553, 0.2231]]}}, "notes_on_the_results": {"notes": ["Through its 4 S, Ge shares corners with 2 Ge (Ge–S–Ge 103°).", "The strongest bonds, judged by their lengths, form chains, and the shortest contact between those is H–S at 2.77 Å. Between atoms other than H it is S–S at 3.73 Å.", "The formation energy is relative to diamond Ge, H₂ molecules and orthorhombic S₈.", "No moments survive from a start with parallel spins.", "The band gap is indirect, from the zone-boundary point k = (0, 1, 0) to a point near k = (0, 1, 0.35). The least direct gap lies at a point near k = (0, 1, 0.27). Here k is in the reciprocal axes of the conventional cell."]}, "run_times": {"relaxation_and_ground_state": ["The learned potential PET-MAD, first guess at the structure, which DFT may not use (6 atoms): 11 s on 4 vCPUs (AMD EPYC).", "r²SCAN+rVV10 single point (6 atoms, 80 k-points, spin-polarised): 26 s on 4 vCPUs (Intel Xeon).", "r²SCAN+rVV10 relaxation (6 atoms, 80 k-points, 10 steps): 18 s on 4 vCPUs (Intel Xeon).", "r²SCAN+rVV10 relaxation (6 atoms, 432 k-points, 5 steps): 5 s on 16 vCPUs (AMD EPYC).", "r²SCAN+rVV10 single point with band energies, 3 runs (6 atoms, 96 k-points): from 8 s (bands at 11 k-points) to 17 s (bands at 109 k-points) on 4 vCPUs (Intel Xeon), summing to 37 s.", "Together these used 7.5 vCPU-minutes."]}}